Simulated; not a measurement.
{"material": "monolayer ZrSe₂ on Pb(111)", "family": "contacts to monolayer semiconductors", "design": {"channel": "ZrSe2", "contact": "Pb", "face": null}, "system": "monolayer ZrSe₂ on Pb(111)", "channel": "ZrSe₂", "contact": "Pb", "contact_structure": "fcc", "contact_face": "(111)", "method": "One unstrained sheet on a slab of the contact, relaxed in r²SCAN+rVV10 by our DFT code, with 0.1 eV of Gaussian smearing, from a structure that the learned potential PET-MAD had chosen and relaxed. The Fermi level and the electrostatic potential are from r²SCAN+rVV10 single points in our DFT code. The work of separation is from r²SCAN+rVV10 single points on the whole and its two parts, in our DFT code. The free sheet's HSE06 band edges, from our DFT code, with corrections for spin–orbit coupling and the k-mesh from r²SCAN+rVV10 in VASP 6.6.1 (our patched build), are placed by the electrostatic potential at the sheet's innermost atoms. The values are the cells' weighted mean. The sheet can shift the work function even of this contact's underside, so that is taken from a single point on each bare slab, with the contact's atoms left in place, in r²SCAN+rVV10 in our DFT code. The change in the vacuum level is counted from that bare underside too, so it includes any change that the sheet makes by moving the contact's top atoms.", "check_against_measurements": {"summary": "Against published spectra of 18 monolayers on clean conductors (such as those of Bruix et al.), hole barriers were 0.20 eV off (root mean square, and 0.64 at worst), and the change from one channel to another 0.13 eV off, while three monolayer transistors' electron barriers (Xing et al. and Liu et al.) were 0.16 to 0.63 eV under the calculated ones. The change from one contact to another is much less sure: in those spectra it was 0.23 eV off, no better than predicting no change (0.20), and in devices, mostly of thicker flakes that were calculated as one sheet, it was 0.34 eV off against 0.42, a gain that rests on one laboratory's series, with only 5 of 14 large calculated changes measured at half their size or more. One more measured contact gave no result, as its relaxation didn't settle. A later comparison, with one spectrum each of MoSSe, WSSe, PtTe₂, phosphorene, arsenene and PbI₂ (such as that of Sakano et al.), was worse: their hole barriers were 0.38 eV off (0.73 for phosphorene), and a change of channel 0.41 eV, against 0.73 for predicting none. Beyond those, only the dichalcogenides of Mo and W, PtSe₂, InSe and GaSe were compared. The other properties, the metallic compounds and most of the other contacts weren't.", "properties": {"electron barrier": {"bar": "missed, with an error of 0.23 eV in a change of contact in spectra, against 0.20 for predicting no change, though it met the bar in devices and, over all the spectra, for a change of channel", "least_change_taken_as_resolved": "0.45 eV"}, "hole barrier": {"bar": "missed, with an error of 0.23 eV in a change of contact in spectra, against 0.20 for predicting no change, though it met the bar in devices and, over all the spectra, for a change of channel", "least_change_taken_as_resolved": "0.45 eV"}}, "failed": {"a barrier's change between two contacts, against spectra": "an error in a change of 0.23 eV, against a bar of 0.40 and 0.20 for predicting no change, though it beat that against devices"}}, "limits": "This is an ideal, clean and static contact to an undoped sheet, unlike a metal that is evaporated straight onto one. The free sheet's edges are moved rigidly, which leaves out the contact's screening of the gap and the mixing of their states. Barriers read from transistors can be far lower. Only pure Fe, Co and Ni have spin, and no charge density wave is looked for, though a contact's free top layer can relax into one. A thin slab's work function and the change in its vacuum level swing with its thickness, and the sheet can settle differently on each slab. Here the two slabs' changes are 0.18 eV apart (4.7% of the work function).", "definitions": "The electron barrier is the sheet's conduction edge less the Fermi level, and the hole barrier the Fermi level less its valence edge. The spacing is between the two facing planes of atoms. The work of separation parts the two without letting either relax.", "free_sheet": {"structure": "1T", "lattice_A": [3.792, 3.792], "ionisation_energy_eV": 6.015, "electron_affinity_eV": 4.972}, "values": {"electron_barrier_eV": null, "hole_barrier_eV": null, "work_function_of_slab_underside_eV": 3.797, "vacuum_level_change_on_adding_sheet_eV": 1.287, "rigid_work_of_separation_J_per_m2": 0.535, "spacing_between_outer_planes_A": 3.118}, "cells": [{"contact_thickness": "4 planes", "contact_strains": [-0.0066, -0.0066], "area_A2": 199.28, "weight": 0.5, "values": {"electron_barrier_eV": null, "hole_barrier_eV": null, "work_function_of_slab_underside_eV": 3.916, "vacuum_level_change_on_adding_sheet_eV": 1.198, "rigid_work_of_separation_J_per_m2": 0.468, "spacing_between_outer_planes_A": 3.175}, "largest_force_eV_per_A": 0.029, "structure_from_learned_potential": {"cell_A": [[15.169, 0.0, 0.0], [-7.585, 13.137, 0.0], [0.0, 0.0, 28.941]], "symbols": ["Zr", "Se", "Se", "Zr", "Se", "Se", "Zr", "Se", "Se", "Zr", "Se", "Se", "Zr", "Se", "Se", "Zr", "Se", "Se", "Zr", "Se", "Se", "Zr", "Se", "Se", "Zr", "Se", "Se", "Zr", "Se", "Se", "Zr", "Se", "Se", "Zr", "Se", "Se", "Zr", "Se", "Se", "Zr", "Se", "Se", "Zr", "Se", "Se", "Zr", "Se", "Se", "Pb", "Pb", "Pb", "Pb", "Pb", "Pb", "Pb", "Pb", "Pb", "Pb", "Pb", "Pb", "Pb", "Pb", "Pb", "Pb", "Pb", "Pb", "Pb", "Pb", "Pb", "Pb", "Pb", "Pb", "Pb", "Pb", "Pb", "Pb", "Pb", "Pb", "Pb", "Pb", "Pb", "Pb", "Pb", "Pb", "Pb", "Pb", "Pb", "Pb", "Pb", "Pb", "Pb", "Pb", "Pb", "Pb", "Pb", "Pb", "Pb", "Pb", "Pb", "Pb", "Pb", "Pb", "Pb", "Pb", "Pb", "Pb", "Pb", "Pb", "Pb", "Pb", "Pb", "Pb", "Pb", "Pb", "Pb", "Pb", "Pb", "Pb", "Pb", "Pb", "Pb", "Pb", "Pb", "Pb"], "positions_A": [[7.484, 5.111, 20.382], [7.488, 7.298, 21.938], [9.388, 6.206, 18.786], [5.584, 8.387, 20.386], [5.6, 10.579, 21.94], [7.487, 9.482, 18.8], [3.706, 11.671, 20.39], [3.697, 13.865, 21.941], [5.595, 12.77, 18.779], [1.803, 14.971, 20.39], [1.804, 17.16, 21.937], [3.7, 16.051, 18.776], [11.286, 5.105, 20.378], [11.292, 7.295, 21.933], [13.185, 6.197, 18.775], [9.39, 8.388, 20.391], [9.39, 10.586, 21.936], [11.277, 9.485, 18.778], [7.491, 11.684, 20.386], [7.492, 13.869, 21.939], [9.383, 12.772, 18.773], [5.586, 14.956, 20.387], [5.592, 17.15, 21.938], [7.493, 16.051, 18.8], [15.073, 5.114, 20.392], [15.075, 7.307, 21.934], [16.965, 6.202, 18.788], [13.179, 8.392, 20.369], [13.172, 10.578, 21.932], [15.079, 9.494, 18.775], [11.278, 11.677, 20.375], [11.29, 13.863, 21.934], [13.185, 12.768, 18.782], [9.392, 14.956, 20.388], [9.389, 17.149, 21.938], [11.287, 16.053, 18.78], [18.865, 5.103, 20.383], [18.862, 7.296, 21.937], [20.758, 6.198, 18.777], [16.971, 8.398, 20.38], [16.973, 10.582, 21.939], [18.871, 9.491, 18.776], [15.068, 11.674, 20.39], [15.077, 13.87, 21.937], [16.975, 12.775, 18.804], [13.183, 14.961, 20.38], [13.18, 17.15, 21.936], [15.078, 16.06, 18.779], [-4.387, 11.747, 15.652], [-3.99, 8.285, 15.67], [-1.187, 10.361, 15.661], [1.602, 12.422, 15.703], [-0.791, 6.893, 15.664], [2.009, 8.97, 15.655], [4.795, 11.041, 15.658], [-0.39, 3.448, 15.697], [2.398, 5.518, 15.675], [5.206, 7.592, 15.656], [8.002, 9.669, 15.696], [0.011, -0.009, 15.65], [2.803, 2.063, 15.663], [5.594, 4.134, 15.668], [8.399, 6.213, 15.68], [5.999, 0.666, 15.669], [8.782, 2.748, 15.664], [11.581, 4.823, 15.652], [11.975, 1.378, 15.653], [1.996, 0.23, 12.844], [-5.19, 9.91, 12.844], [-2.395, 11.985, 12.844], [7.984, 0.922, 12.844], [-1.996, 8.528, 12.844], [0.798, 10.602, 12.844], [3.593, 12.676, 12.844], [-1.597, 5.07, 12.844], [1.198, 7.145, 12.844], [3.992, 9.219, 12.844], [6.786, 11.293, 12.844], [13.972, 1.613, 12.844], [1.597, 3.688, 12.844], [4.391, 5.762, 12.844], [7.185, 7.836, 12.844], [4.79, 2.305, 12.844], [7.585, 4.379, 12.844], [10.379, 6.453, 12.844], [10.778, 2.996, 12.844], [0.798, 1.844, 9.778], [-6.387, 11.524, 9.778], [3.992, 0.461, 9.778], [6.786, 2.535, 9.778], [-3.194, 10.141, 9.778], [-0.399, 12.215, 9.778], [9.98, 1.152, 9.778], [-2.794, 6.684, 9.778], [0.0, 8.758, 9.778], [2.794, 10.832, 9.778], [5.589, 12.906, 9.778], [12.774, 3.227, 9.778], [0.399, 5.301, 9.778], [3.194, 7.375, 9.778], [5.988, 9.449, 9.778], [3.593, 3.918, 9.778], [6.387, 5.992, 9.778], [9.181, 8.066, 9.778], [9.581, 4.61, 9.778], [-0.399, 3.457, 7.0], [0.0, 0.0, 7.0], [2.794, 2.074, 7.0], [5.589, 4.148, 7.0], [-4.391, 11.754, 7.0], [5.988, 0.691, 7.0], [8.782, 2.766, 7.0], [-3.992, 8.297, 7.0], [-1.198, 10.371, 7.0], [1.597, 12.446, 7.0], [11.976, 1.383, 7.0], [11.576, 4.84, 7.0], [-0.798, 6.914, 7.0], [1.996, 8.988, 7.0], [4.79, 11.063, 7.0], [2.395, 5.531, 7.0], [5.19, 7.606, 7.0], [7.984, 9.68, 7.0], [8.383, 6.223, 7.0]]}, "structure_after_dft": {"cell_A": [[15.169, 0.0, 0.0], [-7.585, 13.137, 0.0], [0.0, 0.0, 28.941]], "symbols": ["Zr", "Se", "Se", "Zr", "Se", "Se", "Zr", "Se", "Se", "Zr", "Se", "Se", "Zr", "Se", "Se", "Zr", "Se", "Se", "Zr", "Se", "Se", "Zr", "Se", "Se", "Zr", "Se", "Se", "Zr", "Se", "Se", "Zr", "Se", "Se", "Zr", "Se", "Se", "Zr", "Se", "Se", "Zr", "Se", "Se", "Zr", "Se", "Se", "Zr", "Se", "Se", "Pb", "Pb", "Pb", "Pb", "Pb", "Pb", "Pb", "Pb", "Pb", "Pb", "Pb", "Pb", "Pb", "Pb", "Pb", "Pb", "Pb", "Pb", "Pb", "Pb", "Pb", "Pb", "Pb", "Pb", "Pb", "Pb", "Pb", "Pb", "Pb", "Pb", "Pb", "Pb", "Pb", "Pb", "Pb", "Pb", "Pb", "Pb", "Pb", "Pb", "Pb", "Pb", "Pb", "Pb", "Pb", "Pb", "Pb", "Pb", "Pb", "Pb", "Pb", "Pb", "Pb", "Pb", "Pb", "Pb", "Pb", "Pb", "Pb", "Pb", "Pb", "Pb", "Pb", "Pb", "Pb", "Pb", "Pb", "Pb", "Pb", "Pb", "Pb", "Pb", "Pb", "Pb", "Pb", "Pb"], "positions_A": [[7.494, 5.106, 20.373], [7.487, 7.296, 21.927], [9.385, 6.21, 18.771], [5.588, 8.386, 20.37], [5.596, 10.578, 21.926], [7.494, 9.486, 18.784], [3.704, 11.673, 20.375], [3.698, 13.866, 21.927], [5.595, 12.77, 18.766], [1.802, 14.968, 20.376], [1.808, 17.155, 21.925], [3.695, 16.048, 18.761], [11.286, 5.105, 20.356], [11.287, 7.289, 21.924], [13.189, 6.204, 18.764], [9.39, 8.393, 20.386], [9.391, 10.587, 21.926], [11.279, 9.479, 18.768], [7.49, 11.681, 20.375], [7.492, 13.868, 21.926], [9.382, 12.776, 18.762], [5.59, 14.958, 20.374], [5.588, 17.151, 21.925], [7.49, 16.055, 18.782], [15.072, 5.107, 20.382], [15.08, 7.302, 21.923], [16.968, 6.2, 18.774], [13.18, 8.391, 20.372], [13.172, 10.582, 21.924], [15.071, 9.493, 18.766], [11.28, 11.677, 20.358], [11.283, 13.86, 21.926], [13.185, 12.768, 18.77], [9.394, 14.958, 20.373], [9.389, 17.148, 21.927], [11.288, 16.055, 18.77], [18.869, 5.11, 20.374], [18.864, 7.3, 21.925], [20.762, 6.198, 18.766], [16.974, 8.396, 20.36], [16.975, 10.576, 21.926], [18.874, 9.489, 18.761], [15.075, 11.672, 20.382], [15.076, 13.867, 21.929], [16.972, 12.771, 18.787], [13.178, 14.956, 20.374], [13.18, 17.149, 21.925], [15.075, 16.058, 18.77], [-4.39, 11.757, 15.586], [-3.992, 8.283, 15.597], [-1.204, 10.377, 15.586], [1.595, 12.437, 15.628], [-0.782, 6.916, 15.586], [2.005, 8.993, 15.585], [4.801, 11.054, 15.579], [-0.403, 3.466, 15.62], [2.401, 5.527, 15.614], [5.186, 7.61, 15.593], [7.998, 9.682, 15.628], [0.008, 0.009, 15.574], [2.798, 2.068, 15.603], [5.594, 4.148, 15.557], [8.382, 6.227, 15.607], [5.994, 0.691, 15.606], [8.795, 2.768, 15.599], [11.58, 4.835, 15.582], [11.97, 1.379, 15.582], [1.996, 0.23, 12.772], [-5.19, 9.91, 12.772], [-2.395, 11.985, 12.772], [7.984, 0.922, 12.772], [-1.996, 8.528, 12.772], [0.798, 10.602, 12.772], [3.593, 12.676, 12.772], [-1.597, 5.07, 12.772], [1.198, 7.145, 12.772], [3.992, 9.219, 12.772], [6.786, 11.293, 12.772], [13.972, 1.613, 12.772], [1.597, 3.688, 12.772], [4.391, 5.762, 12.772], [7.185, 7.836, 12.772], [4.79, 2.305, 12.772], [7.585, 4.379, 12.772], [10.379, 6.453, 12.772], [10.778, 2.996, 12.772], [0.798, 1.844, 9.868], [-6.387, 11.524, 9.868], [3.992, 0.461, 9.868], [6.786, 2.535, 9.868], [-3.194, 10.141, 9.868], [-0.399, 12.215, 9.868], [9.98, 1.152, 9.868], [-2.794, 6.684, 9.868], [0.0, 8.758, 9.868], [2.794, 10.832, 9.868], [5.589, 12.906, 9.868], [12.774, 3.227, 9.868], [0.399, 5.301, 9.868], [3.194, 7.375, 9.868], [5.988, 9.449, 9.868], [3.593, 3.918, 9.868], [6.387, 5.992, 9.868], [9.181, 8.066, 9.868], [9.581, 4.61, 9.868], [-0.399, 3.457, 7.093], [0.0, 0.0, 7.093], [2.794, 2.074, 7.093], [5.589, 4.148, 7.093], [-4.391, 11.754, 7.093], [5.988, 0.691, 7.093], [8.782, 2.766, 7.093], [-3.992, 8.297, 7.093], [-1.198, 10.371, 7.093], [1.597, 12.446, 7.093], [11.976, 1.383, 7.093], [11.576, 4.84, 7.093], [-0.798, 6.914, 7.093], [1.996, 8.988, 7.093], [4.79, 11.063, 7.093], [2.395, 5.531, 7.093], [5.19, 7.606, 7.093], [7.984, 9.68, 7.093], [8.383, 6.223, 7.093]]}}, {"contact_thickness": "5 planes", "contact_strains": [-0.0066, -0.0066], "area_A2": 199.28, "weight": 0.5, "values": {"electron_barrier_eV": null, "hole_barrier_eV": null, "work_function_of_slab_underside_eV": 3.678, "vacuum_level_change_on_adding_sheet_eV": 1.376, "rigid_work_of_separation_J_per_m2": 0.602, "spacing_between_outer_planes_A": 3.062}, "largest_force_eV_per_A": 0.017, "structure_from_learned_potential": {"cell_A": [[15.169, 0.0, 0.0], [-7.585, 13.137, 0.0], [0.0, 0.0, 31.792]], "symbols": ["Zr", "Se", "Se", "Zr", "Se", "Se", "Zr", "Se", "Se", "Zr", "Se", "Se", "Zr", "Se", "Se", "Zr", "Se", "Se", "Zr", "Se", "Se", "Zr", "Se", "Se", "Zr", "Se", "Se", "Zr", "Se", "Se", "Zr", "Se", "Se", "Zr", "Se", "Se", "Zr", "Se", "Se", "Zr", "Se", "Se", "Zr", "Se", "Se", "Zr", "Se", "Se", "Pb", "Pb", "Pb", "Pb", "Pb", "Pb", "Pb", "Pb", "Pb", "Pb", "Pb", "Pb", "Pb", "Pb", "Pb", "Pb", "Pb", "Pb", "Pb", "Pb", "Pb", "Pb", "Pb", "Pb", "Pb", "Pb", "Pb", "Pb", "Pb", "Pb", "Pb", "Pb", "Pb", "Pb", "Pb", "Pb", "Pb", "Pb", "Pb", "Pb", "Pb", "Pb", "Pb", "Pb", "Pb", "Pb", "Pb", "Pb", "Pb", "Pb", "Pb", "Pb", "Pb", "Pb", "Pb", "Pb", "Pb", "Pb", "Pb", "Pb", "Pb", "Pb", "Pb", "Pb", "Pb", "Pb", "Pb", "Pb", "Pb", "Pb", "Pb", "Pb", "Pb", "Pb", "Pb", "Pb", "Pb", "Pb", "Pb", "Pb", "Pb", "Pb", "Pb", "Pb", "Pb", "Pb", "Pb", "Pb", "Pb", "Pb", "Pb", "Pb", "Pb", "Pb", "Pb"], "positions_A": [[12.353, 0.044, 23.242], [12.358, 2.232, 24.786], [14.245, 1.121, 21.62], [10.449, 3.314, 23.234], [10.448, 5.505, 24.787], [12.352, 4.417, 21.641], [8.556, 6.595, 23.223], [8.57, 8.781, 24.787], [10.466, 7.692, 21.638], [6.674, 9.875, 23.244], [6.666, 12.074, 24.79], [8.56, 10.972, 21.627], [16.136, 0.028, 23.232], [16.144, 2.22, 24.784], [18.041, 1.122, 21.636], [14.256, 3.314, 23.224], [14.255, 5.498, 24.789], [16.154, 4.411, 21.618], [12.351, 6.601, 23.251], [12.359, 8.8, 24.788], [14.245, 7.69, 21.643], [10.459, 9.89, 23.233], [10.454, 12.076, 24.788], [12.351, 10.986, 21.619], [19.933, 0.029, 23.238], [19.939, 2.223, 24.787], [21.839, 1.126, 21.641], [18.039, 3.318, 23.236], [18.046, 5.506, 24.79], [19.937, 4.414, 21.639], [16.148, 6.594, 23.237], [16.136, 8.788, 24.788], [18.037, 7.695, 21.627], [14.247, 9.893, 23.225], [14.253, 12.074, 24.787], [16.152, 10.978, 21.621], [23.737, 0.025, 23.236], [23.732, 2.218, 24.789], [25.632, 1.126, 21.626], [21.836, 3.317, 23.238], [21.837, 5.51, 24.786], [23.727, 4.401, 21.618], [19.937, 6.609, 23.238], [19.936, 8.792, 24.792], [21.832, 7.7, 21.622], [18.027, 9.878, 23.242], [18.045, 12.074, 24.791], [19.938, 10.976, 21.658], [-4.36, 11.737, 18.542], [-3.989, 8.258, 18.582], [-1.191, 10.352, 18.546], [1.616, 12.407, 18.558], [-0.786, 6.919, 18.587], [2.03, 8.966, 18.549], [4.814, 11.044, 18.606], [-0.372, 3.447, 18.544], [2.407, 5.502, 18.548], [5.23, 7.595, 18.558], [8.004, 9.683, 18.561], [0.001, 0.0, 18.556], [2.823, 2.033, 18.575], [5.585, 4.136, 18.579], [8.406, 6.2, 18.541], [6.027, 0.685, 18.582], [8.79, 2.764, 18.547], [11.623, 4.816, 18.586], [11.977, 1.36, 18.552], [1.996, 0.23, 15.71], [-5.19, 9.91, 15.71], [-2.395, 11.985, 15.71], [7.984, 0.922, 15.71], [-1.996, 8.528, 15.71], [0.798, 10.602, 15.71], [3.593, 12.676, 15.71], [-1.597, 5.07, 15.71], [1.198, 7.145, 15.71], [3.992, 9.219, 15.71], [6.786, 11.293, 15.71], [13.972, 1.613, 15.71], [1.597, 3.688, 15.71], [4.391, 5.762, 15.71], [7.185, 7.836, 15.71], [4.79, 2.305, 15.71], [7.585, 4.379, 15.71], [10.379, 6.453, 15.71], [10.778, 2.996, 15.71], [0.798, 1.844, 12.786], [-6.387, 11.524, 12.786], [3.992, 0.461, 12.786], [6.786, 2.535, 12.786], [-3.194, 10.141, 12.786], [-0.399, 12.215, 12.786], [9.98, 1.152, 12.786], [-2.794, 6.684, 12.786], [0.0, 8.758, 12.786], [2.794, 10.832, 12.786], [5.589, 12.906, 12.786], [12.774, 3.227, 12.786], [0.399, 5.301, 12.786], [3.194, 7.375, 12.786], [5.988, 9.449, 12.786], [3.593, 3.918, 12.786], [6.387, 5.992, 12.786], [9.181, 8.066, 12.786], [9.581, 4.61, 12.786], [-0.399, 3.457, 9.789], [0.0, 0.0, 9.789], [2.794, 2.074, 9.789], [5.589, 4.148, 9.789], [-4.391, 11.754, 9.789], [5.988, 0.691, 9.789], [8.782, 2.766, 9.789], [-3.992, 8.297, 9.789], [-1.198, 10.371, 9.789], [1.597, 12.446, 9.789], [11.976, 1.383, 9.789], [11.576, 4.84, 9.789], [-0.798, 6.914, 9.789], [1.996, 8.988, 9.789], [4.79, 11.063, 9.789], [2.395, 5.531, 9.789], [5.19, 7.606, 9.789], [7.984, 9.68, 9.789], [8.383, 6.223, 9.789], [-1.597, 5.07, 7.0], [13.972, 1.613, 7.0], [1.597, 3.688, 7.0], [4.391, 5.762, 7.0], [1.996, 0.23, 7.0], [4.79, 2.305, 7.0], [7.585, 4.379, 7.0], [-5.19, 9.91, 7.0], [-2.395, 11.985, 7.0], [7.984, 0.922, 7.0], [10.778, 2.996, 7.0], [10.379, 6.453, 7.0], [-1.996, 8.528, 7.0], [0.798, 10.602, 7.0], [3.593, 12.676, 7.0], [1.198, 7.145, 7.0], [3.992, 9.219, 7.0], [6.786, 11.293, 7.0], [7.185, 7.836, 7.0]]}, "structure_after_dft": {"cell_A": [[15.169, 0.0, 0.0], [-7.585, 13.137, 0.0], [0.0, 0.0, 31.792]], "symbols": ["Zr", "Se", "Se", "Zr", "Se", "Se", "Zr", "Se", "Se", "Zr", "Se", "Se", "Zr", "Se", "Se", "Zr", "Se", "Se", "Zr", "Se", "Se", "Zr", "Se", "Se", "Zr", "Se", "Se", "Zr", "Se", "Se", "Zr", "Se", "Se", "Zr", "Se", "Se", "Zr", "Se", "Se", "Zr", "Se", "Se", "Zr", "Se", "Se", "Zr", "Se", "Se", "Pb", "Pb", "Pb", "Pb", "Pb", "Pb", "Pb", "Pb", "Pb", "Pb", "Pb", "Pb", "Pb", "Pb", "Pb", "Pb", "Pb", "Pb", "Pb", "Pb", "Pb", "Pb", "Pb", "Pb", "Pb", "Pb", "Pb", "Pb", "Pb", "Pb", "Pb", "Pb", "Pb", "Pb", "Pb", "Pb", "Pb", "Pb", "Pb", "Pb", "Pb", "Pb", "Pb", "Pb", "Pb", "Pb", "Pb", "Pb", "Pb", "Pb", "Pb", "Pb", "Pb", "Pb", "Pb", "Pb", "Pb", "Pb", "Pb", "Pb", "Pb", "Pb", "Pb", "Pb", "Pb", "Pb", "Pb", "Pb", "Pb", "Pb", "Pb", "Pb", "Pb", "Pb", "Pb", "Pb", "Pb", "Pb", "Pb", "Pb", "Pb", "Pb", "Pb", "Pb", "Pb", "Pb", "Pb", "Pb", "Pb", "Pb", "Pb", "Pb", "Pb", "Pb", "Pb"], "positions_A": [[12.349, 0.039, 23.118], [12.358, 2.227, 24.66], [14.239, 1.122, 21.488], [10.452, 3.311, 23.112], [10.444, 5.503, 24.662], [12.35, 4.416, 21.509], [8.554, 6.594, 23.091], [8.563, 8.778, 24.659], [10.465, 7.69, 21.505], [6.673, 9.879, 23.119], [6.665, 12.075, 24.662], [8.559, 10.974, 21.492], [16.139, 0.028, 23.1], [16.138, 2.216, 24.659], [18.044, 1.12, 21.505], [14.255, 3.312, 23.094], [14.254, 5.495, 24.662], [16.154, 4.412, 21.489], [12.351, 6.597, 23.132], [12.356, 8.797, 24.661], [14.241, 7.688, 21.51], [10.455, 9.885, 23.109], [10.451, 12.073, 24.66], [12.344, 10.984, 21.488], [19.939, 0.025, 23.117], [19.934, 2.219, 24.664], [21.833, 1.13, 21.511], [18.033, 3.311, 23.115], [18.042, 5.505, 24.661], [19.933, 4.408, 21.511], [16.148, 6.597, 23.11], [16.134, 8.79, 24.66], [18.038, 7.693, 21.491], [14.246, 9.891, 23.094], [14.253, 12.069, 24.66], [16.15, 10.974, 21.486], [23.734, 0.025, 23.102], [23.73, 2.214, 24.662], [25.628, 1.126, 21.492], [21.834, 3.32, 23.121], [21.834, 5.512, 24.661], [23.725, 4.398, 21.491], [19.937, 6.605, 23.106], [19.936, 8.787, 24.663], [21.83, 7.701, 21.488], [18.031, 9.875, 23.116], [18.037, 12.071, 24.662], [19.936, 10.977, 21.528], [-4.376, 11.747, 18.417], [-4.004, 8.284, 18.448], [-1.194, 10.375, 18.429], [1.592, 12.432, 18.438], [-0.803, 6.929, 18.45], [2.005, 8.984, 18.432], [4.79, 11.06, 18.458], [-0.39, 3.458, 18.433], [2.388, 5.522, 18.411], [5.213, 7.601, 18.436], [7.984, 9.691, 18.429], [-0.004, 0.019, 18.437], [2.797, 2.059, 18.448], [5.582, 4.154, 18.456], [8.377, 6.22, 18.43], [6.005, 0.698, 18.451], [8.782, 2.784, 18.424], [11.589, 4.833, 18.449], [11.973, 1.377, 18.424], [1.996, 0.23, 15.684], [-5.19, 9.91, 15.684], [-2.395, 11.985, 15.684], [7.984, 0.922, 15.684], [-1.996, 8.528, 15.684], [0.798, 10.602, 15.684], [3.593, 12.676, 15.684], [-1.597, 5.07, 15.684], [1.198, 7.145, 15.684], [3.992, 9.219, 15.684], [6.786, 11.293, 15.684], [13.972, 1.613, 15.684], [1.597, 3.688, 15.684], [4.391, 5.762, 15.684], [7.185, 7.836, 15.684], [4.79, 2.305, 15.684], [7.585, 4.379, 15.684], [10.379, 6.453, 15.684], [10.778, 2.996, 15.684], [0.798, 1.844, 12.85], [-6.387, 11.524, 12.85], [3.992, 0.461, 12.85], [6.786, 2.535, 12.85], [-3.194, 10.141, 12.85], [-0.399, 12.215, 12.85], [9.98, 1.152, 12.85], [-2.794, 6.684, 12.85], [0.0, 8.758, 12.85], [2.794, 10.832, 12.85], [5.589, 12.906, 12.85], [12.774, 3.227, 12.85], [0.399, 5.301, 12.85], [3.194, 7.375, 12.85], [5.988, 9.449, 12.85], [3.593, 3.918, 12.85], [6.387, 5.992, 12.85], [9.181, 8.066, 12.85], [9.581, 4.61, 12.85], [-0.399, 3.457, 9.913], [0.0, 0.0, 9.913], [2.794, 2.074, 9.913], [5.589, 4.148, 9.913], [-4.391, 11.754, 9.913], [5.988, 0.691, 9.913], [8.782, 2.766, 9.913], [-3.992, 8.297, 9.913], [-1.198, 10.371, 9.913], [1.597, 12.446, 9.913], [11.976, 1.383, 9.913], [11.576, 4.84, 9.913], [-0.798, 6.914, 9.913], [1.996, 8.988, 9.913], [4.79, 11.063, 9.913], [2.395, 5.531, 9.913], [5.19, 7.606, 9.913], [7.984, 9.68, 9.913], [8.383, 6.223, 9.913], [-1.597, 5.07, 7.243], [13.972, 1.613, 7.243], [1.597, 3.688, 7.243], [4.391, 5.762, 7.243], [1.996, 0.23, 7.243], [4.79, 2.305, 7.243], [7.585, 4.379, 7.243], [-5.19, 9.91, 7.243], [-2.395, 11.985, 7.243], [7.984, 0.922, 7.243], [10.778, 2.996, 7.243], [10.379, 6.453, 7.243], [-1.996, 8.528, 7.243], [0.798, 10.602, 7.243], [3.593, 12.676, 7.243], [1.198, 7.145, 7.243], [3.992, 9.219, 7.243], [6.786, 11.293, 7.243], [7.185, 7.836, 7.243]]}}], "notes_on_the_results": {"why_null": "Values of electron_barrier_eV and hole_barrier_eV that aren't known to be sound are left out."}, "run_times": ["starting structure from the learned potential PET-MAD, 2 runs (124 to 143 atoms): 26 to 32 s each on 16 vCPUs (AMD EPYC).", "r²SCAN+rVV10 relaxation in our DFT code, 2 runs (124 to 143 atoms): 542 to 973 s each on 60 vCPUs (AMD EPYC).", "r²SCAN+rVV10 single point in our DFT code, 2 runs (124 to 143 atoms): 232 to 343 s each on 60 vCPUs (AMD EPYC).", "r²SCAN+rVV10 single points on the whole and its two parts in our DFT code, 2 runs (124 to 143 atoms): 319 to 533 s each on 60 vCPUs (AMD EPYC).", "single point in r²SCAN+rVV10, in our DFT code (76 atoms): 206 s on 16 vCPUs (Intel Xeon).", "single point in r²SCAN+rVV10, in our DFT code (95 atoms): 173 s on 32 vCPUs (Intel Xeon)."]}